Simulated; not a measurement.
{"formula": "Ba4GeP4", "space_group": "P-43n", "property": "lattice thermal conductivity", "of": {"temperature_K": 600}, "method": {"name": "the phonons' Boltzmann equation with three-phonon, four-phonon and isotope scattering, and wave-like tunnelling between branches, on forces from r²SCAN+rVV10", "program": "The DFT code, phono3py 4.13 and FourPhonon 1.3, with our own scripts for the force constants", "known_error": "In our test of r²SCAN near 300 K on 7 crystals with such strongly damped phonons, it was typically a factor of 1.4 from the measured value, and mostly too low."}, "notes": ["The crystal is taken as perfectly ordered, and any mixing of its elements on one kind of site, as in a solid solution, would usually lower the conductivity, and greatly if their masses differ widely.", "The conductivity is a mean over directions, for the perfect lattice as it is at 0 K, whether or not that survives to this temperature.", "The force constants were fitted to the forces in 20 randomly displaced supercells, with Born charges found by perturbation theory with r²SCAN.", "The strongest bonds set the cubic forces' share, which says little of a loosely held atom.", "The carriers' medians are weighted by the heat that each mode carries, and that of the free path needn't be the product of the other two. These medians follow whichever modes still carry the heat, so more scattering can raise them.", "Branches are counted from the lowest at each wavevector.", "The phonons' mesh has 125 wavevectors, and a listed mode's share of the heat is that of all its equivalent wavevectors together. The modes nearest Γ also stand for the longer waves that the mesh misses, so their shares, and those of the lowest frequencies, depend on the mesh.", "Tunnelling between branches is in the conductivity, and is left out of the shares of the heat and of the medians.", "An element's sites are numbered in the order in which the structure lists them.", "Wavevectors q are in the reciprocal axes of the conventional cell.", "The remaining notes are on the crystal's structure and ground state.", "The gap in r²SCAN+rVV10 is typically 20 to 30% too narrow, by our tests."], "caution": "Some of these results are doubtful; see the notes after them.", "structure": {"cell": {"a": 13.096}, "sites": [["Ba", "8e", 0.1451, 0.1451, 0.1451], ["Ba", "24i", 0.0949, 0.3549, 0.8675], ["Ge", "2a", 0, 0, 0], ["Ge", "6c", 0.25, 0.5, 0], ["P", "8e", 0.3956, 0.3956, 0.3956], ["P", "24i", 0.1035, 0.3489, 0.6119]], "relaxed_in": "r²SCAN+rVV10", "starting_structure": "a calculated one from the Materials Project"}, "values": {"conductivity_W_per_m_K": 1.3, "isotopically_pure_conductivity_W_per_m_K": 1.3, "conductivity_in_100_nm_grains_W_per_m_K": 0.89, "frequency_below_which_heat_is_carried_in_100_nm_grains_cm-1": {"50%": 30, "90%": 52}, "percent_of_heat_by_the_lowest_three_branches_in_100_nm_grains": 68, "lattice_thermal_diffusivity_mm2_per_s": 0.97, "isochoric_heat_capacity_MJ_per_m3_K": 1.31, "heat_carriers": {"median_free_path_nm": 51, "median_speed_km_per_s": 2.1, "median_lifetime_ps": 22, "percent_of_heat_capacity_that_carries_half_the_heat": 0.37}, "frequency_below_which_heat_is_carried_cm-1": {"50%": 28, "90%": 46}, "percent_of_heat_by_frequency_cm-1": {"0 to 20": 21, "20 to 30": 42, "30 to 40": 20, "40 to 50": 10, "50 to 60": 3, "over 60": 4}, "percent_of_heat_by_branch": {"1": 26, "2": 21, "3": 30, "4": 5, "5": 3, "6": 3, "7 to 216": 11}, "modes_that_carry_the_most_heat": [{"branch": 3, "at": "q = (1/5, 1/5, 0)", "equivalent_wavevectors": 12, "frequency_cm-1": 29, "speed_km_per_s": 3.9, "lifetime_ps": 24, "percent_of_heat": 10.5}, {"branch": 3, "at": "q = (1/5, 0, 0)", "equivalent_wavevectors": 6, "frequency_cm-1": 22, "speed_km_per_s": 4.3, "lifetime_ps": 27, "percent_of_heat": 8.3}, {"branch": 3, "at": "q = (1/5, 1/5, 1/5)", "equivalent_wavevectors": 8, "frequency_cm-1": 34, "speed_km_per_s": 3.7, "lifetime_ps": 25, "percent_of_heat": 5.8}, {"branch": 1, "at": "q = (1/5, 0, 0)", "equivalent_wavevectors": 6, "frequency_cm-1": 10, "speed_km_per_s": 2.0, "lifetime_ps": 84, "percent_of_heat": 5.7}, {"branch": 2, "at": "q = (1/5, 0, 0)", "equivalent_wavevectors": 6, "frequency_cm-1": 10, "speed_km_per_s": 2.0, "lifetime_ps": 84, "percent_of_heat": 5.7}, {"branch": 1, "at": "q = (1/5, 1/5, 0)", "equivalent_wavevectors": 12, "frequency_cm-1": 15, "speed_km_per_s": 2.0, "lifetime_ps": 47, "percent_of_heat": 5.6}, {"branch": 1, "at": "q = (2/5, 1/5, 0)", "equivalent_wavevectors": 24, "frequency_cm-1": 23, "speed_km_per_s": 1.9, "lifetime_ps": 28, "percent_of_heat": 4.7}, {"branch": 2, "at": "q = (1/5, 1/5, 0)", "equivalent_wavevectors": 12, "frequency_cm-1": 19, "speed_km_per_s": 2.6, "lifetime_ps": 22, "percent_of_heat": 4.0}], "heat_capacity_weighted_anharmonic_linewidth_percent_of_frequency": 5.5, "cubic_forces_at_classical_thermal_displacements_percent_of_harmonic": 29, "four_phonon_percent_of_heat_carrying_phonons_scattering": 9, "tunnelling_percent_of_conductivity": 22}, "ground_state": {"method": "r²SCAN+rVV10", "program": "dft", "energy_above_hull_meV_per_atom": 0, "magnetic_order": "none"}, "notes_on_the_results": {"notes": ["The conductivity would be 8% higher without four-phonon scattering, and unchanged in the relaxation-time approximation.", "Our own correction for the longest sound waves, which phono3py's mesh samples poorly, gives 14% of the conductivity.", "The grains' walls are taken to scatter every phonon. The conductivity in grains includes 0.28 W/(m K) of tunnelling, which was calculated again with the walls' scattering added to the modes' widths.", "Tunnelling isn't calculated again for the mean values without four-phonon scattering and with one isotope of each element, but is held at 0.29 W/(m K).", "By the fitted force constants, the lowest optical mode at Γ is 40 cm⁻¹, with 74% of its kinetic energy on Ba (70% on Ba2) and 16% on P (15% on P2); and the lowest mode of the waves that double the cell, at X, is 25 cm⁻¹, moving the atoms mostly across the wavevector, with 75% of its kinetic energy on Ba (56% on Ba2 and 19% on Ba1) and 16% on P (12% on P2). Under 40 cm⁻¹ the fit can be off by tens of cm⁻¹, and can hide a weak instability. A mode can be low because its atoms are heavy, so these shares needn't show which atom is held most loosely.", "At 600 K its phonons are strongly damped. Heat then also shifts their frequencies, which is left out, and can change the value by a third or more.", "A separate calculation of its harmonic spectrum, by frozen waves, found no imaginary mode at its own wavevectors."]}, "run_times": {"this_property": ["Drawing of randomly displaced supercells: 7 s on 4 vCPUs (AMD EPYC).", "r²SCAN+rVV10 single point, 24 runs: from 36 s (216 atoms, 1 k-point) to 5.8 min (360 atoms, 2 k-points) on 16 vCPUs, summing to 44 min.", "r²SCAN DFPT permittivity and Born charges with their ground state (72 atoms, 3×3×3 k-mesh, further k-points of its own for the field's response): 2.0 min on 16 vCPUs (AMD EPYC).", "phono3py and FourPhonon, phonon Boltzmann transport with three-phonon scattering and randomly sampled four-phonon processes, after a fit of force constants to given forces (72 atoms, 125 three-phonon q-points): 12 min on 16 vCPUs (AMD EPYC).", "Together these used 16 vCPU-hours."]}}